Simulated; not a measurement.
{"formula": "InGaN2", "space_group": "Pmc2_1", "property": "point defect", "of": {"defect": "N vacancy", "site": ["N", "2b", 0.5, 0.3573, 0.1423]}, "method": {"name": "r²SCAN supercell at one k-point, searched from several starting structures in PBEsol, corrected for its size, and set against HSE06's band edges", "program": "VASP 6.6.1, with our DFT code for the band edges and the permittivity, and pydefect 0.10.1 for the correction", "known_error": "Seven anion vacancies' levels were 0.6 eV from measured ones on average; formation energies were 0.5 eV off for Schottky and Frenkel pairs, nearly all in halides, and a like calculation of neutral oxygen vacancies was 0.8 eV off."}, "caution": "Some of these results are doubtful; see the notes after them.", "structure": {"cell": {"a": 3.344, "b": 5.855, "c": 5.452}, "sites": [["In", "2a", 0, 0.1736, 0], ["Ga", "2b", 0.5, 0.3394, 0.499], ["N", "2a", 0, 0.1838, 0.6014], ["N", "2b", 0.5, 0.3573, 0.1423]], "relaxed_in": "r²SCAN", "starting_structure": "an ordered model of a disordered alloy, made by putting other elements into a structure from the Materials Project or the Crystallography Open Database and relaxing it with the learned potential PET-OMat"}, "values": {"host_band_gap_eV": 1.59, "stable_charges": [1, 0], "further_charges_may_be_stable": true, "transition_levels": [{"charges": "+1/0", "above_valence_band_eV": 1.57, "below_conduction_band_eV": 0.01, "kind": "shallow donor"}], "formation_energy_with_fermi_level_at_valence_band_top_eV": {"+1": -0.03, "0": 1.54}, "formation_energy_with_fermi_level_in_mid_gap_eV": 0.76, "growth_for_these_energies": {"chemical_potentials_from_elements_at_0_K_eV": {"N": -0.2}, "in_equilibrium_with": ["the phases into which the crystal would decompose, in its place", "elemental In", "solid GaN from the Materials Project"]}}, "ground_state": {"method": "r²SCAN", "program": "our DFT code", "energy_above_hull_meV_per_atom": 33, "magnetic_order": "none"}, "notes_on_the_results": {"notes": ["Charges from +3 to +1 were calculated, in a supercell of 64 atoms whose images lie 10.4 Å apart. There, at one mean-value k-point, away from Γ, VASP relaxed seven defect structures with PBEsol, and then, with r²SCAN, the best at each charge that the defect held. A relaxation stops, often at its first step in the second functional, once it is predicted to gain under 4 meV more in the first or 8 meV in the second, and that gain is counted. One that runs out of steps may have up to 50 meV left. The size correction (after Kumagai and Oba) uses a static permittivity of 11.2 to 12.4 by axis. Of two sites it is on the one that is lowest at a charge of +3, by 0.23 eV in PBEsol. Its other charges were started only there, and on another site its levels may differ.", "Aligned by the mean electrostatic potential, HSE06's valence-band top lies 0.52 eV below r²SCAN's, and its conduction-band bottom 0.21 eV above r²SCAN's, whose gap is 0.86 eV with the supercell's settings. Unless it is said below, a deep level stays put while those edges move, so its depth changes by that edge's shift.", "The level (+1/0) is shallow: no supercell had that charge, and a hydrogen-like model with a calculated band mass of 0.12 free-electron masses binds it by roughly 0.012 eV. It isn't clear whether one of its orbitals shifts with a band edge from r²SCAN to HSE06, which leaves its level (+2/+1) unsettled.", "At a charge of +2, with one unpaired electron and 44% of the atoms' spin on two In and two N, its 2 nearest Ga (at first 1.94 Å away) move about 0.35 Å outwards, and its 2 nearest In (at first 2.13 Å away) move by under 0.05 Å on average. At a charge of +1, its 2 nearest Ga (at first 1.94 Å away) move about 0.2 Å outwards, and its 2 nearest In (at first 2.13 Å away) move about 0.15 Å inwards.", "By these energies the crystal can't form from N₂ at 1000 K and 1 bar (−1.03 eV for N), so, of the growths that its competing phases allow, the one that needs the least of that gas is taken, whether or not it is the best. These energies put the crystal 33 meV per atom above its competing phases of other formulas, so it is taken as level with them, which narrows the chemical potentials' range or fixes them.", "No run was made at a charge of 0, so a deeper state there isn't ruled out. No run was made at a negative charge, since the search stops where PBEsol shows no level of the defect's own for more electrons, so such a state isn't ruled out.", "The energy at a charge of +2 turns on whether one of its orbitals shifts with a band edge from r²SCAN to HSE06, so neither that nor its levels are settled. Whether a charge more positive than +1 is stable isn't known, since that turns on an energy that this method can't give.", "These numbers aren't settled, and are only for information. With the Fermi level at the valence-band top, the formation energy came out at −0.08 eV at a charge of +2. Counted from the valence-band top, the runs put the level (+2/+1) at 0.05 eV.", "With the Fermi level less than 0.03 eV above the valence-band top its energy is below zero, so it would form until it had pushed the Fermi level back.", "The remaining notes are on the crystal's structure and ground state.", "At its size, the gap in r²SCAN is typically 20 to 40% too narrow, by our tests, and can be under half the real one."]}, "run_times": {"this_property": ["Our DFT code, r²SCAN single point (8 atoms, 90 k-points): 5 s on 4 vCPUs (AMD EPYC).", "Our DFT code, HSE06 single point (8 atoms, 160 k-points): 19 s on 16 vCPUs (AMD EPYC).", "Our DFT code, r²SCAN single point with band energies (8 atoms, 250 k-points, bands at 4 k-points): 8 s on 4 vCPUs (AMD EPYC).", "Our DFT code, r²SCAN DFPT Γ-point phonons, permittivity and Born charges with their ground state (8 atoms, 224 k-points, further k-points of its own for the field's response): 33 s on 16 vCPUs (AMD EPYC).", "pydefect, finite-size charge corrections, 9 runs: 2 s each on 4 vCPUs (Intel Xeon), summing to 18 s.", "Its runs, timed or not, include those on the perfect crystal, and any on an element, but not those behind its hull of competing phases."]}}